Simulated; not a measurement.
{"formula": "GaAl2As3", "space_group": "Cc", "property": "point defect", "of": {"defect": "As vacancy", "site": ["As", "4a", 0.3745, 0.4166, 0.1248]}, "method": {"name": "HSE06 supercell at one k-point, with the atoms held where r²SCAN left them after a search in PBEsol, and corrected for its size", "program": "VASP 6.6.1, with our DFT code for the band gap and the permittivities, and pydefect 0.10.1 for the correction", "known_error": "Seven anion vacancies' levels were 0.5 eV from measured ones on average."}, "notes": ["Charges from +3 to −3 were calculated, in a supercell of 48 atoms whose images lie 10.6 Å apart. There, at one mean-value k-point, away from Γ, VASP relaxed 21 defect structures with PBEsol, and then, with r²SCAN, the best at each charge that the defect held. A relaxation stops, often at its first step in the second functional, once it is predicted to gain under 4 meV more in the first or 8 meV in the second, and that gain is counted. One that runs out of steps may have up to 50 meV left. The size correction (after Kumagai and Oba) uses a static permittivity of 11.2. Of three sites it is on the one that is lowest at a charge of +3, by 0.20 and 0.21 eV in PBEsol. Its other charges were started only there, and on another site its levels may differ.", "Only the nearest neighbours are listed, so longer bonds may be left out.", "The remaining notes are on the crystal's structure and ground state.", "The gap in r²SCAN is typically 20 to 30% too narrow, by our tests."], "caution": "Some of these results are doubtful; see the notes after them.", "values": {"host_band_gap_eV": 2.08, "stable_charges": [3, 1, 0, -1, -2, -3], "transition_levels": [{"charges": "+3/+1", "above_valence_band_eV": 0.26, "below_conduction_band_eV": 1.81}, {"charges": "+1/0", "above_valence_band_eV": 1.02, "below_conduction_band_eV": 1.06}, {"charges": "0/-1", "above_valence_band_eV": 1.02, "below_conduction_band_eV": 1.06}, {"charges": "-1/-2", "above_valence_band_eV": 1.84, "below_conduction_band_eV": 0.24}, {"charges": "-2/-3", "above_valence_band_eV": 1.97, "below_conduction_band_eV": 0.11}]}, "structure": {"cell": {"a": 6.948, "b": 12.043, "c": 6.948, "beta": 109.41}, "sites": [["Ga", "4a", 0, 0.0831, 0], ["Al", "4a", 0.0001, 0.2499, 0.4999], ["Al", "4a", 0.4993, 0.0834, 0.4999], ["As", "4a", 0.3745, 0.4166, 0.1248], ["As", "4a", 0.3749, 0.2501, 0.6251], ["As", "4a", 0.3752, 0.0834, 0.125]], "relaxed_in": "r²SCAN", "starting_structure": "a calculated one from the Alexandria database"}, "ground_state": {"method": "r²SCAN", "program": "our DFT code", "energy_above_hull_meV_per_atom": 3, "magnetic_order": "none"}, "notes_on_the_results": {"notes": ["VASP then ran HSE06 on seven of the defect's structures and on the perfect cell, with the atoms held. Those are the states that were stable in r²SCAN or might become so, and the hybrid hasn't tested any other charge. The valence-band top is the perfect cell's highest level, moved by r²SCAN's step from its k-point to the true top, and the gap of 2.1 eV is HSE06's by our DFT code.", "As the Fermi level rises through the gap, the defect's charge goes from +3 to +1, then 0, then −1, then −2, then −3. (+3/+1) lies 0.26 eV above the valence-band top and 1.81 eV below the conduction-band bottom. It takes more than one electron at once (negative U), and there the charge +2 lies 0.14 eV higher. (+1/0) lies 1.02 eV above the valence-band top and 1.06 eV below the conduction-band bottom. (0/−1) lies 1.02 eV above the valence-band top and 1.06 eV below the conduction-band bottom. (−1/−2) lies 1.84 eV above the valence-band top and 0.24 eV below the conduction-band bottom. (−2/−3) lies 1.97 eV above the valence-band top and 0.11 eV below the conduction-band bottom.", "Counting from the valence-band top, the study from r²SCAN's energies, in the same gap, has (+3/+1) at 0.18 eV; (+1/0) at 0.94 eV; (0/−1) at 1.04 eV; (−1/−2) at 1.72 eV; (−2/−3) at 1.99 eV.", "At a charge of +3, its 2 nearest Ga (at first 2.46 Å away) move about 0.55 Å outwards, and its 2 nearest Al (at first 2.46 Å away) move about 0.55 Å outwards. At a charge of +1, its 2 nearest Ga (at first 2.46 Å away) move by up to 0.5 Å outwards and 0.3 Å inwards, and its 2 nearest Al (at first 2.46 Å away) move about 0.25 Å inwards. At a charge of 0, with one unpaired electron and 54% of the atoms' spin on one Ga and one Al, its 2 nearest Ga (at first 2.46 Å away) move by up to 0.3 Å outwards and 0.3 Å inwards, and its 2 nearest Al (at first 2.46 Å away) move by 0.3 to 0.6 Å inwards. At a charge of −1, its 2 nearest Ga (at first 2.46 Å away) move about 0.4 Å inwards, and its 2 nearest Al (at first 2.46 Å away) move about 0.4 Å inwards. At a charge of −2, with one unpaired electron and 34% of the atoms' spin on one Ga, one Al atom nearby moves 1.0 Å towards the site, and then has 3 As at 2.66 to 2.75 Å, 2 Ga at 2.72 to 3.08 Å and 1 Al at 2.79 Å.", "That near the valence-band top, and at so high a charge, (+3/+1) may not lie in the gap at all, given the error of the correction for the cell's size. That near the conduction-band bottom, and at so high a charge, (−1/−2) and (−2/−3) may not lie in the gap at all, given the error of the correction for the cell's size.", "The charges 0 and −2 are stable by 0.06 eV at most, which is within this method's error, so they may not all be stable."]}, "run_times": {"this_property": ["Our DFT code, r²SCAN single point (12 atoms, 36 k-points): 12 s on 4 vCPUs (AMD EPYC).", "Our DFT code, HSE06 single point with band energies (12 atoms, 36 k-points, bands at 1 k-point): 69 s on 16 vCPUs (AMD EPYC).", "Our DFT code, r²SCAN single point with band energies (12 atoms, 80 k-points, bands at 4 k-points): 15 s on 4 vCPUs (AMD EPYC).", "Our DFT code, r²SCAN DFPT Γ-point phonons, permittivity and Born charges with their ground state (12 atoms, 4×4×4 k-mesh, 6×6×6 k-mesh for the density and further k-points of its own for the field's response): 83 s on 16 vCPUs (AMD EPYC).", "pydefect, finite-size charge corrections, 30 runs: 2 to 3 s each on 4 vCPUs, summing to 66 s.", "Its runs, timed or not, include those on the perfect crystal, and the semilocal search for the defect's structures."]}}